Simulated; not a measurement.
{"film": "amorphous InGaZnO₄ of low density (5.24 g/cm³)", "defect": "two H in an oxygen vacancy", "method": "Plane-wave PAW DFT in VASP 6.6.1, with the potentials In_d, Ga_d_GW, Zn, O and H, at 450 eV, in a periodic amorphous cell of about 72 metal atoms, made self-consistent at the one k-point (¼, ¼, ¼). Each run begins with a rough one in PBEsol, which in a charged cell gives a BRMIX warning, as it starts from neutral atoms. Every run is a single point at a structure that r²SCAN relaxed in our DFT code, in a cell that a learned potential had quenched. A defect's structure is a minimum from a search about one site. It needn't be the lowest there, nor its charge the stable one. The cell has one defect for about 100 O, and a uniform background cancels any charge. Its O are matched to the perfect film's by the least movement, which also names any vacant site, and a distance from the defect is from the nearest of that site and its H. r²SCAN and LAK are meta-GGAs, and HSE06 is a screened hybrid. A hyperfine coupling, as ESR or ENDOR sees it, is between the cell's one unpaired electron and a nucleus, with the atoms at rest, scalar relativity and no spin–orbit coupling. It has an isotropic (Fermi contact) part and a dipolar one, and its principal values include both. The core's polarisation is included for O, and left out for the metals. The nuclear g-factors are 5.586 for ¹H, −0.758 for ¹⁷O, 1.231 for ¹¹⁵In, 1.344 for ⁶⁹Ga and 0.350 for ⁶⁷Zn, from PySCF's table. An atom's spin is that within its own sphere, so the atoms' spins add up to less than one, and H's small sphere holds only about 37% of a neutral H atom's. The spread is the share of the atoms over which the spin lies, by the participation ratio of their spins' sizes. The pattern's standard deviation is that in field of all the ESR lines together, resolved splittings included, from the couplings of all the cell's In, Ga and H, taken as those isotopes, over all directions, at a g of 2 and in a much greater field. It isn't one line's width, and where one nucleus gives most of it, ESR may see separate lines. In, Ga and Zn count as bonded to O within 2.65, 2.35 and 2.5 Å, and to H within 2.45, 2.2 and 2.25, and H to O within 1.3.", "film's_making": "The film is modelled by 8 cubic, periodic and stoichiometric cells of 168 atoms, with no surface and no hydrogen of their own. A learned potential cooled each from a melt, at 10 K/ps from 1,900 to 700 K, in a swollen box that it then released, which left it less dense, with wider voids. r²SCAN relaxed the cells to zero pressure, though a cube keeps a shear stress of about 1 GPa, and aged them: it put a vacancy (neutral, and +2) or a proton at each O, or a hydride beside each metal atom, relaxed, undid that and relaxed again, and kept any form that was over 0.04 eV lower with no O–O or metal–metal bond. A wider search can still find lower ones. A sputtered or ALD film isn't made so, and its structure may differ.", "known_errors": "Such a form is almost never the stable one, and many sites have none. Of about 2,100, 99% lay over the mean of the two neighbouring charges in HSE06, and a neutral H atom by 1.7 to 3.2 eV. In eight small radicals in r²SCAN, each element's largest principal values were on average within 3% of those of PySCF with all electrons. In another, whose spin lies in a p orbital of O, r²SCAN's isotropic part there was 50% too large, and HSE06's 4%. At a Zn with spin in its d shell, the core's term that is left out can exceed the isotropic coupling. In six defects' cells in r²SCAN, four k-points moved the largest isotropic coupling by at most 3%, though in three the gap closed, so a larger cell, which wasn't tried, might not hold the electron so. LAK's and HSE06's values are at r²SCAN's structure, and would differ at their own. No second code has repeated a film.", "lab_check": "Against the largest principal values at ten nuclei, of interstitial Zn in ZnSe, H in CaF₂, muonium in MgO and the radicals ZnH, GaO and InO, HSE06's median miss was 5%, with eight within 30%, which passes our bars of 15% and three quarters. r²SCAN's was 5%, and LAK's 6%. But the only Ga and In among them, in GaO and InO, were 46 and 68% too small in HSE06, 30 and 44% in r²SCAN, and 10 and 12% in LAK. We found no measured coupling of a vacancy, or in a film.", "series": "Hyperfine couplings: pairs of H in oxygen vacancies in amorphous InGaZnO₄ of low density (5.24 g/cm³)", "cell": {"name": "cell 7, site 142", "atoms_with_no_defect": "In24 Ga24 Zn24 O96", "side_Å": 13.43, "film's_density_g/cm³": 5.24}, "charge": "+1", "hydrogen_is": "two H on metals", "metals_about_the_vacant_site_in_the_perfect_film": "Ga2Zn2", "about_this_form": ["This form is a minimum in r²SCAN, but not in HSE06. Relaxing it in HSE06 in our DFT code led to another structure, with a move of 0.8 Å and a formation energy about 0.1 eV lower. All values here, HSE06's included, are at r²SCAN's structure."], "electrons": "one fewer than O²⁻, OH⁻, H⁻ and H₂ need, as with a neutral H atom or a hole on O", "energy_over_the_mean_of_the_two_neighbouring_charges'_forms_in_HSE06_in_dft,_which_is_positive_if_this_form_is_never_the_stable_one_eV": 2.33, "spin's_spread": {"r²SCAN": 0.036, "LAK": 0.037, "HSE06": 0.028}, "atom_with_the_most_spin_in_its_sphere": {"r²SCAN": "H 168", "LAK": "H 168", "HSE06": "H 168"}, "nuclei,_which_are_any_H_and_the_atoms_with_the_most_spin_or_contact_density": [{"nucleus": "¹H of atom 168", "neighbours_(and_how_many_O_each_metal_has)": "Zn at 1.64 Å (3 O); nearest O at 2.53 and 2.71 Å", "spin_in_s,_p_and_d": {"r²SCAN": "0.212 0.000 0.000", "LAK": "0.207 0.000 0.000", "HSE06": "0.249 0.000 0.000"}, "isotropic_coupling_MHz": {"HSE06": 938}, "principal_values_MHz": {"HSE06": [936, 937, 941]}}, {"nucleus": "¹H of atom 167", "neighbours_(and_how_many_O_each_metal_has)": "Ga at 1.60 Å (3 O), Zn at 1.93 Å (3 O); nearest O at 2.69 and 2.72 Å", "spin_in_s,_p_and_d": {"r²SCAN": "0.002 0.000 0.000", "LAK": "0.002 0.000 0.000", "HSE06": "0.001 0.000 0.000"}, "isotropic_coupling_MHz": {"HSE06": 5.2}, "principal_values_MHz": {"HSE06": [3.5, 3.6, 8.6]}}, {"nucleus": "¹⁷O of atom 138", "neighbours_(and_how_many_O_each_metal_has)": "Ga at 1.88 Å (5 O), Zn at 1.88 Å (3 O), In at 2.13 Å (5 O)", "from_the_defect_Å": 2.53, "in_the_perfect_film": "Ga at 1.85 Å (5 O), Zn at 1.85 Å (4 O), In at 2.11 Å (5 O)", "moved_from_there_Å": 0.14, "spin_in_s,_p_and_d": {"r²SCAN": "0.005 0.157 0.000", "LAK": "0.005 0.162 0.000", "HSE06": "0.005 0.165 0.000"}, "isotropic_coupling_MHz": {"HSE06": -31}, "principal_values_MHz": {"HSE06": [0, 1, -95]}}, {"nucleus": "⁶⁷Zn of atom 58", "neighbours": "O at 1.88, 1.88 and 2.07 Å; H at 1.64 Å; nearest metal Zn at 2.78 Å", "from_the_defect_Å": 1.64, "in_the_perfect_film": "O at 1.85, 1.94, 2.03 and 2.16 Å; nearest metal Ga at 2.73 Å", "moved_from_there_Å": 1.5, "spin_in_s,_p_and_d": {"r²SCAN": "-0.010 0.030 0.096", "LAK": "-0.011 0.027 0.102", "HSE06": "-0.009 0.037 0.086"}, "isotropic_coupling_MHz": {"HSE06": -50.7}, "principal_values_MHz": {"HSE06": [-20.3, -57.3, -74.5]}}, {"nucleus": "¹⁷O of atom 151", "neighbours_(and_how_many_O_each_metal_has)": "Zn at 2.05 Å (4 O), Zn at 2.07 Å (3 O), In at 2.11 Å (5 O), In at 2.18 Å (6 O)", "from_the_defect_Å": 2.71, "in_the_perfect_film": "Zn at 1.94 Å (4 O), In at 2.05 Å (5 O), In at 2.08 Å (6 O)", "moved_from_there_Å": 0.23, "spin_in_s,_p_and_d": {"r²SCAN": "0.002 0.061 0.000", "LAK": "0.002 0.061 0.000", "HSE06": "0.002 0.058 0.000"}, "isotropic_coupling_MHz": {"HSE06": -14.4}, "principal_values_MHz": {"HSE06": [-2.9, -3.1, -37.3]}}, {"nucleus": "¹¹⁵In of atom 16", "neighbours": "O at 2.08, 2.09, 2.10, 2.16 and 2.34 Å; nearest metal Ga at 2.99 Å", "from_the_defect_Å": 2.96, "in_the_perfect_film": "O at 2.08, 2.08, 2.11, 2.22 and 2.25 Å; nearest metal Zn at 2.78 Å", "moved_from_there_Å": 0.22, "spin_in_s,_p_and_d": {"r²SCAN": "-0.002 -0.002 0.000", "LAK": "-0.002 -0.002 0.000", "HSE06": "-0.002 -0.002 0.000"}, "isotropic_coupling_MHz": {"HSE06": -38.5}, "principal_values_MHz": {"HSE06": [-37.7, -38.1, -39.6]}}, {"nucleus": "¹¹⁵In of atom 4", "neighbours": "O at 2.05, 2.09, 2.13, 2.16 and 2.27 Å; nearest metal Ga at 2.88 Å", "from_the_defect_Å": 3.35, "in_the_perfect_film": "O at 2.06, 2.10, 2.11, 2.13 and 2.25 Å; nearest metal Ga at 2.86 Å", "moved_from_there_Å": 0.06, "spin_in_s,_p_and_d": {"r²SCAN": "-0.001 -0.002 0.000", "LAK": "-0.002 -0.002 0.000", "HSE06": "-0.001 -0.002 0.000"}, "isotropic_coupling_MHz": {"HSE06": -32.7}, "principal_values_MHz": {"HSE06": [-31.5, -32.1, -34.4]}}, {"nucleus": "¹¹⁵In of atom 14", "neighbours": "O at 2.02, 2.11, 2.14, 2.24 and 2.26 Å; nearest metal Zn at 3.11 Å", "from_the_defect_Å": 3.12, "in_the_perfect_film": "O at 2.03, 2.05, 2.20, 2.23 and 2.25 Å; nearest metal Zn at 2.99 Å", "moved_from_there_Å": 0.11, "spin_in_s,_p_and_d": {"r²SCAN": "-0.001 -0.002 0.000", "LAK": "-0.002 -0.002 0.000", "HSE06": "-0.001 -0.002 0.000"}, "isotropic_coupling_MHz": {"HSE06": -30.2}, "principal_values_MHz": {"HSE06": [-29.3, -30.1, -31.2]}}], "ESR_pattern's_standard_deviation_mT": {"whole": {"r²SCAN": 16.1, "LAK": 16.1, "HSE06": 17.9}, "without_the_nucleus_that_adds_most": {"r²SCAN": 6.9, "LAK": 7.8, "HSE06": 6.2}}, "run_times": ["r²SCAN single point with spin, and hyperfine couplings, in VASP (169 atoms): 1,918 s on 16 vCPUs (AMD EPYC).", "LAK single point with spin, and hyperfine couplings, in VASP (169 atoms): 2,909 s on 16 vCPUs (AMD EPYC).", "HSE06 single point with spin, and hyperfine couplings, in VASP (169 atoms): 4,051 s on 32 vCPUs (AMD EPYC)."]}